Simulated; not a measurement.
{"formula": "Y4MnOS6", "space_group": "P6_3mc", "property": "infrared spectrum", "method": {"name": "r²SCAN, from the harmonic vibrations at Γ and the Born charges, with those charges from Berry phases, and with the electronic permittivity in HSE06", "program": "dft", "known_error": "In our tests of r²SCAN on 200 measured infrared and Raman lines of 41 crystals, half of the frequencies were within 1.6% and nine in ten within 7%, soft ones worst, but no intensity was compared with a measurement; none of those tests was on a magnet."}, "notes": ["In our tests HSE06's electronic permittivity was 5% below the measured one in MnO, and 7 to 25% below PBEsol+U's in four oxides.", "By symmetry, the optical modes are 12E2, seen in Raman spectra alone; 8A1 + 11E1, seen in both Raman and infrared spectra; and 3A2 + 9B1 + 3B2, seen in neither.", "Only a few kinds of bond are examined in naming a mode's motion, so it may also stretch others.", "The lines are at their harmonic, transverse frequencies. Stability away from Γ wasn't calculated. Intensities are areas, averaged over directions and for a mole of the formula as it's written. A relative one has the largest as 100, and is null where symmetry forbids the line. Brackets give the direction of the field that is absorbed. Only the main shares of the kinetic energy are given.", "The remaining notes are on the crystal's structure and ground state.", "r²SCAN can choose the wrong magnetic order, or give one to a crystal that really has none."], "caution": "Some of these results are doubtful; see the notes after them.", "structure": {"cell": {"a": 9.089, "c": 6.547}, "sites": [["Y", "2b", "1/3", "2/3", 0], ["Y", "6c", 0.2001, 0.7999, 0.4685], ["Mn", "2a", 0, 0, 0.2978], ["O", "2b", "1/3", "2/3", 0.3418], ["S", "6c", 0.1274, 0.8726, 0.0728], ["S", "6c", 0.4663, 0.5337, 0.745]], "relaxed_in": "r²SCAN", "starting_structure": "a guess, made by putting other elements into another crystal's structure, and relaxing or resizing it with learned potentials"}, "values": {"infrared_active_lines": 19, "strongest_line_cm-1": 182, "its_intensity_km_per_mol": 2105, "total_intensity_km_per_mol": 8035, "highest_polar_longitudinal_frequency_cm-1": 470, "lines": [{"frequency_cm-1": 20, "symmetry": "E2", "relative_intensity": null, "raman_active": true, "kinetic_energy": "Y 80%, S 20%"}, {"frequency_cm-1": 65, "symmetry": "A2", "relative_intensity": null, "raman_active": false, "kinetic_energy": "Y 88%"}, {"frequency_cm-1": 78, "symmetry": "E1 (⊥ c)", "relative_intensity": 9, "raman_active": true, "kinetic_energy": "Y 76%, S 22%"}, {"frequency_cm-1": 89, "symmetry": "E2", "relative_intensity": null, "raman_active": true, "kinetic_energy": "Y 72%, S 25%"}, {"frequency_cm-1": 92, "symmetry": "B2", "relative_intensity": null, "raman_active": false, "kinetic_energy": "Y 94%"}, {"frequency_cm-1": 94, "symmetry": "B1", "relative_intensity": null, "raman_active": false, "kinetic_energy": "Y 85%"}, {"frequency_cm-1": 102, "symmetry": "E2", "relative_intensity": null, "raman_active": true, "kinetic_energy": "Mn 55%, Y 27%, S 18%"}, {"frequency_cm-1": 102, "symmetry": "A1 (∥ c)", "relative_intensity": 0, "raman_active": true, "kinetic_energy": "Mn 78%"}, {"frequency_cm-1": 113, "symmetry": "E1 (⊥ c)", "relative_intensity": 0, "raman_active": true, "kinetic_energy": "Y 51%, Mn 41%"}, {"frequency_cm-1": 119, "symmetry": "E1 (⊥ c)", "relative_intensity": 0, "raman_active": true, "kinetic_energy": "Y 81%, S 15%"}, {"frequency_cm-1": 126, "symmetry": "E2", "relative_intensity": null, "raman_active": true, "kinetic_energy": "Y 78%"}, {"frequency_cm-1": 149, "symmetry": "B1", "relative_intensity": null, "raman_active": false, "kinetic_energy": "Mn 80%"}, {"frequency_cm-1": 157, "symmetry": "E2", "relative_intensity": null, "raman_active": true, "kinetic_energy": "Y 63%, S 24%"}, {"frequency_cm-1": 165, "symmetry": "B2", "relative_intensity": null, "raman_active": false, "kinetic_energy": "S 100%"}, {"frequency_cm-1": 175, "symmetry": "E1 (⊥ c)", "relative_intensity": 0, "raman_active": true, "kinetic_energy": "Y 68%, S 20%"}, {"frequency_cm-1": 182, "symmetry": "E1 (⊥ c)", "relative_intensity": 100, "raman_active": true, "kinetic_energy": "S 64%, Y 29%"}, {"frequency_cm-1": 183, "symmetry": "A1 (∥ c)", "relative_intensity": 1, "raman_active": true, "kinetic_energy": "Y 81%, S 16%"}, {"frequency_cm-1": 184, "symmetry": "A2", "relative_intensity": null, "raman_active": false, "kinetic_energy": "S 99%"}, {"frequency_cm-1": 197, "symmetry": "A1 (∥ c)", "relative_intensity": 84, "raman_active": true, "kinetic_energy": "S 69%, Y 22%"}, {"frequency_cm-1": 203, "symmetry": "E2", "relative_intensity": null, "raman_active": true, "kinetic_energy": "S 92%"}, {"frequency_cm-1": 204, "symmetry": "B1", "relative_intensity": null, "raman_active": false, "kinetic_energy": "Y 95%"}, {"frequency_cm-1": 206, "symmetry": "E1 (⊥ c)", "relative_intensity": 62, "raman_active": true, "kinetic_energy": "S 80%"}, {"frequency_cm-1": 210, "symmetry": "E2", "relative_intensity": null, "raman_active": true, "kinetic_energy": "S 81%, Mn 16%"}, {"frequency_cm-1": 220, "symmetry": "E2", "relative_intensity": null, "raman_active": true, "kinetic_energy": "S 72%, Y 28%"}, {"frequency_cm-1": 223, "symmetry": "A1 (∥ c)", "relative_intensity": 14, "raman_active": true, "kinetic_energy": "S 81%, Y 18%"}, {"frequency_cm-1": 224, "symmetry": "B1", "relative_intensity": null, "raman_active": false, "kinetic_energy": "Y 57%, S 37%"}, {"frequency_cm-1": 227, "symmetry": "E1 (⊥ c)", "relative_intensity": 17, "raman_active": true, "kinetic_energy": "S 81%"}, {"frequency_cm-1": 241, "symmetry": "A1 (∥ c)", "relative_intensity": 0, "raman_active": true, "kinetic_energy": "Y 81%, S 19%"}, {"frequency_cm-1": 247, "symmetry": "E1 (⊥ c)", "relative_intensity": 7, "raman_active": true, "kinetic_energy": "S 90%"}, {"frequency_cm-1": 249, "symmetry": "E2", "relative_intensity": null, "raman_active": true, "kinetic_energy": "S 84%"}, {"frequency_cm-1": 254, "symmetry": "B1", "relative_intensity": null, "raman_active": false, "kinetic_energy": "S 80%, Y 20%"}, {"frequency_cm-1": 254, "symmetry": "A2", "relative_intensity": null, "raman_active": false, "kinetic_energy": "S 88%"}, {"frequency_cm-1": 263, "symmetry": "E2", "relative_intensity": null, "raman_active": true, "kinetic_energy": "S 92%"}, {"frequency_cm-1": 267, "symmetry": "B1", "relative_intensity": null, "raman_active": false, "kinetic_energy": "S 89%"}, {"frequency_cm-1": 269, "symmetry": "B2", "relative_intensity": null, "raman_active": false, "kinetic_energy": "S 94%"}, {"frequency_cm-1": 276, "symmetry": "E1 (⊥ c)", "relative_intensity": 6, "raman_active": true, "kinetic_energy": "S 85%"}, {"frequency_cm-1": 280, "symmetry": "A1 (∥ c)", "relative_intensity": 1, "raman_active": true, "kinetic_energy": "S 89%"}, {"frequency_cm-1": 281, "symmetry": "E2", "relative_intensity": null, "raman_active": true, "kinetic_energy": "S 76%, Y 18%"}, {"frequency_cm-1": 298, "symmetry": "A1 (∥ c)", "relative_intensity": 2, "raman_active": true, "kinetic_energy": "S 84%"}, {"frequency_cm-1": 299, "symmetry": "B1", "relative_intensity": null, "raman_active": false, "kinetic_energy": "S 93%"}, {"frequency_cm-1": 301, "symmetry": "E1 (⊥ c)", "relative_intensity": 0, "raman_active": true, "kinetic_energy": "S 94%"}, {"frequency_cm-1": 328, "symmetry": "B1", "relative_intensity": null, "raman_active": false, "kinetic_energy": "S 74%, Y 21%"}, {"frequency_cm-1": 425, "symmetry": "E1 (⊥ c)", "relative_intensity": 46, "raman_active": true, "kinetic_energy": "O 88%", "motion": "stretches Y–O"}, {"frequency_cm-1": 429, "symmetry": "E2", "relative_intensity": null, "raman_active": true, "kinetic_energy": "O 89%", "motion": "stretches Y–O"}, {"frequency_cm-1": 432, "symmetry": "A1 (∥ c)", "relative_intensity": 30, "raman_active": true, "kinetic_energy": "O 94%", "motion": "stretches Y–O"}, {"frequency_cm-1": 433, "symmetry": "B1", "relative_intensity": null, "raman_active": false, "kinetic_energy": "O 91%", "motion": "stretches Y–O"}]}, "ground_state": {"method": "r²SCAN", "program": "dft", "energy_above_hull_meV_per_atom": 53, "magnetic_order": "antiferromagnetic"}, "notes_on_the_results": {"notes": ["The second strongest line, at 197 cm⁻¹, is 84% as strong as the strongest, so a small error could make them change places.", "The Born charges, as means over directions and each element's atoms, are 4.07 for Y, 2.37 for Mn, −3.22 for O and −2.57 for S. A line's dipole needn't follow from the mean Born charges, since their principal values run from 2.05 to 3.02 for Mn.", "The lowest vibration at Γ, at 20 cm⁻¹, is too near zero to tell whether the crystal would distort.", "The remaining notes are on the crystal's structure and ground state.", "Without a U, the gap in r²SCAN of a compound with moments on an open d shell can be several times too narrow."]}, "run_times": {"this_property": ["r²SCAN finite-difference Γ-point phonons with their ground state (24 atoms, 36 k-points, spin-polarised): 13 min on 16 vCPUs (Intel Xeon).", "r²SCAN single point with Berry-phase polarisation, 19 runs (24 atoms, 80 k-points, spin-polarised): 14 to 90 s each on 16 vCPUs, summing to 14 min.", "HSE06 single point (24 atoms, 12 k-points, spin-polarised): 1.8 min on 16 vCPUs (Intel Xeon).", "HSE06 DFPT permittivity and Born charges with their ground state (24 atoms, 12 k-points, further k-points of its own for the field's response, spin-polarised): 8.1 min on 32 vCPUs (Intel Xeon).", "Together these used 12 vCPU-hours."]}}